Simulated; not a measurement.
{"formula": "MgAl2O4", "space_group": "Cmcm", "property": "lattice thermal conductivity", "of": {"temperature_K": 600}, "method": {"name": "the phonons' Boltzmann equation with three-phonon, four-phonon and isotope scattering, and wave-like tunnelling between branches, on forces from r²SCAN", "program": "The DFT code, phono3py 4.13 and FourPhonon 1.3, with our own scripts for the force constants", "known_error": "In our test of r²SCAN near 300 K on 44 crystals that are bonded in three dimensions, it lay typically 13% above single crystals' measured values and 50% above polycrystals', and one in ten was off by a factor of 2."}, "notes": ["The crystal is taken as perfectly ordered, and any mixing of its elements on one kind of site, as in a solid solution, would usually lower the conductivity, and greatly if their masses differ widely.", "The conductivity is a mean over directions, for the perfect lattice as it is at 0 K, whether or not that survives to this temperature.", "The force constants were fitted to the forces in 100 randomly displaced supercells, with Born charges found by perturbation theory with r²SCAN.", "The strongest bonds set the cubic forces' share, which says little of a loosely held atom.", "The carriers' medians are weighted by the heat that each mode carries, and that of the free path needn't be the product of the other two. These medians follow whichever modes still carry the heat, so more scattering can raise them.", "Branches are counted from the lowest at each wavevector.", "The phonons' mesh has 650 wavevectors, and a listed mode's share of the heat is that of all its equivalent wavevectors together. The modes nearest Γ also stand for the longer waves that the mesh misses, so their shares, and those of the lowest frequencies, depend on the mesh.", "Tunnelling between branches is in the conductivity, and is left out of the shares of the heat and of the medians. Tunnelling isn't calculated again for any figure in grains, with one isotope or without four-phonon scattering.", "The grains' walls are taken to scatter every phonon.", "Wavevectors q are in the reciprocal axes of the conventional cell.", "The remaining notes are on the crystal's structure and ground state.", "The gap in r²SCAN is typically 20 to 30% too narrow, by our tests."], "structure": {"cell": {"a": 2.775, "b": 9.17, "c": 9.372}, "sites": [["Mg", "4c", 0, 0.1113, 0.25], ["Al", "8f", 0, 0.3656, 0.0731], ["O", "4a", 0, 0, 0], ["O", "4c", 0, 0.4518, 0.25], ["O", "8f", 0, 0.2699, 0.6101]], "relaxed_in": "r²SCAN", "starting_structure": "a calculated one from the Open Quantum Materials Database"}, "values": {"conductivity_W_per_m_K": 7.6, "conductivity_by_axis_W_per_m_K": {"a": 9.4, "b": 7.1, "c": 6.3}, "isotopically_pure_conductivity_W_per_m_K": 7.6, "conductivity_in_100_nm_grains_W_per_m_K": 6.6, "lattice_thermal_diffusivity_mm2_per_s": 1.8, "isochoric_heat_capacity_MJ_per_m3_K": 4.35, "heat_carriers": {"median_free_path_nm": 5.1, "median_speed_km_per_s": 5.0, "median_lifetime_ps": 0.99, "percent_of_heat_capacity_that_carries_half_the_heat": 1.8}, "frequency_below_which_heat_is_carried_cm-1": {"50%": 171, "90%": 491}, "percent_of_heat_by_frequency_cm-1": {"0 to 100": 27, "100 to 200": 27, "200 to 300": 17, "300 to 400": 13, "400 to 500": 7, "500 to 600": 4, "600 to 700": 2, "over 700": 3}, "percent_of_heat_by_branch": {"1": 8, "2": 20, "3": 20, "4": 5, "5": 6, "6": 3, "7 to 42": 37}, "modes_that_carry_the_most_heat": [{"branch": 3, "at": "q = (0, 1/5, 0)", "equivalent_wavevectors": 2, "frequency_cm-1": 79, "speed_km_per_s": 11, "lifetime_ps": 14, "percent_of_heat": 4.6}, {"branch": 3, "at": "q = (0, 0, 1/5)", "equivalent_wavevectors": 2, "frequency_cm-1": 73, "speed_km_per_s": 10, "lifetime_ps": 9.6, "percent_of_heat": 2.6}, {"branch": 3, "at": "q = (0, 1/5, 1/5)", "equivalent_wavevectors": 4, "frequency_cm-1": 108, "speed_km_per_s": 10, "lifetime_ps": 4.6, "percent_of_heat": 2.4}, {"branch": 2, "at": "q = (0, 1/5, 1/5)", "equivalent_wavevectors": 4, "frequency_cm-1": 63, "speed_km_per_s": 6.0, "lifetime_ps": 13, "percent_of_heat": 2.3}, {"branch": 2, "at": "q = (1/13, 1/5, 1/5)", "equivalent_wavevectors": 8, "frequency_cm-1": 98, "speed_km_per_s": 6.9, "lifetime_ps": 5.0, "percent_of_heat": 2.3}, {"branch": 2, "at": "q = (1/13, 1/5, 0)", "equivalent_wavevectors": 4, "frequency_cm-1": 83, "speed_km_per_s": 8.1, "lifetime_ps": 6.0, "percent_of_heat": 2.2}, {"branch": 2, "at": "q = (0, 0, 1/5)", "equivalent_wavevectors": 2, "frequency_cm-1": 46, "speed_km_per_s": 6.3, "lifetime_ps": 18, "percent_of_heat": 1.9}, {"branch": 2, "at": "q = (0, 1/5, 0)", "equivalent_wavevectors": 2, "frequency_cm-1": 47, "speed_km_per_s": 6.4, "lifetime_ps": 16, "percent_of_heat": 1.8}], "heat_capacity_weighted_anharmonic_linewidth_percent_of_frequency": 3.7, "cubic_forces_at_classical_thermal_displacements_percent_of_harmonic": 15, "four_phonon_percent_of_heat_carrying_phonons_scattering": 13, "tunnelling_percent_of_conductivity": 17}, "ground_state": {"method": "r²SCAN", "program": "dft", "energy_above_hull_meV_per_atom": 97, "magnetic_order": "none"}, "notes_on_the_results": {"notes": ["The conductivity would be 15% higher without four-phonon scattering, and unchanged in the relaxation-time approximation.", "Our own correction for the longest sound waves, which phono3py's mesh samples poorly, gives 9% of the conductivity.", "A separate calculation of its harmonic spectrum, by frozen waves, found no imaginary mode at its own wavevectors.", "The remaining notes are on the crystal's structure and ground state.", "The crystal lies 97 meV per atom above another structure of this formula, a measured one (COD 9005807) in space group Fd-3m."]}, "run_times": {"this_property": ["Drawing of randomly displaced supercells: 2 s on 4 vCPUs (AMD EPYC).", "r²SCAN single point, 62 runs: from 7 s (70 atoms, 2×2×2 k-mesh) to 10 s (70 atoms, 10 k-points) on 16 vCPUs (AMD EPYC), summing to 8.6 min.", "r²SCAN single point, 42 runs: from 5 s (42 atoms, 2×2×2 k-mesh) to 21 s (56 atoms, 10 k-points) on 4 vCPUs, summing to 8.5 min.", "r²SCAN DFPT permittivity and Born charges with their ground state (14 atoms, 80 k-points, further k-points of its own for the field's response): 6 s on 16 vCPUs (AMD EPYC).", "phono3py and FourPhonon, phonon Boltzmann transport with three-phonon scattering and randomly sampled four-phonon processes, after a fit of force constants to given forces (14 atoms, 650 three-phonon q-points): 3.9 min on 16 vCPUs (AMD EPYC).", "Together these used 3.9 vCPU-hours."]}}